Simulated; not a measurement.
{"formula": "Ni2ZrSb", "space_group": "P6_3/mmc", "property": "phonon spectrum", "method": {"name": "harmonic phonons by finite displacements in r²SCAN", "program": "The DFT code for the forces and phonopy 4.13 for the interpolation, with our own scripts for the force constants and sums", "known_error": "In our tests on crystals that r²SCAN makes metals without moments, the entropy at 298 K was typically 2% from the measured one and at worst 13% too low (13 crystals), the highest optical frequency at Γ, without any longitudinal shift, typically 4% and at worst 14% (14), and the zone's boundary wasn't tested."}, "notes": ["The force constants are from frozen waves at 8 distinct wavevectors, on a superlattice that is at least 16 Å across.", "The electrons are smeared by 0.15 eV, which weakens any anomaly that comes from the Fermi surface.", "The sums over the modes are given whether or not the crystal survives to each temperature, and leave out anharmonicity, thermal expansion and the electrons' part.", "The k-points can move a metal's low modes far: in our tests a denser mesh raised one by half in one metal, and made a large imaginary one real in another.", "An instability that the Fermi surface causes between the calculated wavevectors could be missed, as could a weak one to a uniform strain.", "The Debye temperature is that of a Debye spectrum with the same mean frequency, and can lie far from the usual one, which rests on the sound waves.", "The dispersion's lines are in the reciprocal axes of the conventional cell, and run from Γ up to the wave that doubles the primitive cell. A point with * is interpolated, which is least sure for the lowest branches, and can make a real mode imaginary.", "The values leave out spin–orbit coupling."], "values": {"has_imaginary_modes": false, "highest_frequency_cm-1": 239, "optical_frequencies_at_gamma_cm-1": [95, 95, 115, 122, 125, 125, 135, 163, 163, 171, 171, 175, 187, 189, 189, 196, 199, 224, 224, 231, 231], "frequencies_at_zone_boundary_cm-1": {"A": [58, 58, 58, 58, 89, 89, 135, 135, 146, 146, 146, 146, 166, 166, 183, 183, 183, 183, 204, 204, 227, 227, 227, 227], "M": [61, 83, 87, 96, 99, 101, 111, 125, 130, 146, 151, 169, 172, 174, 180, 180, 188, 190, 194, 202, 224, 227, 230, 236], "L": [82, 82, 84, 84, 99, 99, 130, 130, 133, 133, 157, 157, 170, 170, 180, 180, 187, 187, 200, 200, 226, 226, 233, 233]}, "dispersion_cm-1": {"(ζ, 0, 0)": {"ζ = 0": [0, 0, 0, 95, 95, 115, 122, 125, 125, 135, 163, 163, 171, 171, 175, 187, 189, 189, 196, 199, 224, 224, 231, 231], "ζ = 1/8*": [30, 33, 62, 94, 95, 104, 114, 125, 131, 145, 160, 165, 166, 169, 179, 187, 189, 190, 195, 199, 223, 225, 229, 232], "ζ = 1/4": [56, 61, 91, 92, 95, 113, 119, 126, 127, 136, 156, 157, 166, 175, 183, 188, 190, 190, 190, 197, 223, 227, 228, 234], "ζ = 3/8*": [72, 76, 87, 88, 94, 111, 117, 127, 138, 140, 148, 160, 168, 177, 181, 184, 186, 189, 194, 200, 225, 227, 229, 235], "ζ = 1/2": [61, 83, 87, 96, 99, 101, 111, 125, 130, 146, 151, 169, 172, 174, 180, 180, 188, 190, 194, 202, 224, 227, 230, 236]}, "(ζ, ζ, 0)": {"ζ = 0": [0, 0, 0, 95, 95, 115, 122, 125, 125, 135, 163, 163, 171, 171, 175, 187, 189, 189, 196, 199, 224, 224, 231, 231], "ζ = 1/6*": [66, 68, 90, 94, 95, 106, 115, 125, 137, 145, 146, 161, 165, 177, 181, 186, 186, 188, 192, 198, 222, 226, 227, 237], "ζ = 1/4": [72, 79, 89, 93, 97, 99, 124, 125, 125, 131, 161, 166, 167, 175, 179, 184, 187, 187, 189, 204, 225, 227, 228, 239], "ζ = 1/3*": [72, 72, 87, 99, 101, 103, 103, 115, 133, 133, 166, 166, 170, 170, 172, 187, 187, 189, 192, 206, 227, 227, 234, 234], "ζ = 1/2": [61, 83, 87, 96, 99, 101, 111, 125, 130, 146, 151, 169, 172, 174, 180, 180, 188, 190, 194, 202, 224, 227, 230, 236]}, "(0, 0, ζ)": {"ζ = 0": [0, 0, 0, 95, 95, 115, 122, 125, 125, 135, 163, 163, 171, 171, 175, 187, 189, 189, 196, 199, 224, 224, 231, 231], "ζ = 1/8*": [15, 15, 25, 91, 91, 116, 120, 128, 128, 135, 161, 161, 173, 173, 173, 184, 188, 188, 198, 200, 225, 225, 230, 230], "ζ = 1/4*": [30, 30, 49, 82, 82, 113, 123, 134, 134, 137, 157, 157, 170, 176, 176, 177, 187, 187, 202, 202, 225, 225, 230, 230], "ζ = 3/8*": [44, 44, 71, 71, 71, 103, 130, 137, 140, 140, 152, 152, 167, 170, 180, 180, 185, 185, 204, 204, 226, 226, 229, 229], "ζ = 1/2": [58, 58, 58, 58, 89, 89, 135, 135, 146, 146, 146, 146, 166, 166, 183, 183, 183, 183, 204, 204, 227, 227, 227, 227]}}, "density_of_states": {"bin_width_cm-1": 20, "percent_of_modes": [0, 0, 1, 6, 12, 8, 10, 10, 14, 19, 2, 17]}, "mean_frequency_cm-1": 156, "mean_frequency_by_element_cm-1": {"Ni": 162, "Zr": 152, "Sb": 147}, "debye_temperature_of_the_mean_frequency_K": 299, "widest_gap_cm-1": 16, "branch_groups": [{"branches": 20, "range_cm-1": [0, 206], "kinetic_energy_percent": {"Ni": 51, "Zr": 29, "Sb": 21}}, {"branches": 4, "range_cm-1": [222, 239], "kinetic_energy_percent": {"Ni": 47, "Sb": 47}}], "zero_point_energy_meV_per_atom": 29.0, "vibrational_free_energy_meV_per_atom": {"50 K": 29, "100 K": 25, "200 K": 6, "298 K": -25, "600 K": -162, "1000 K": -403}, "vibrational_entropy_J_per_K_mol_atoms": {"50 K": 3.0, "100 K": 11.3, "200 K": 25.1, "298 K": 34.3, "600 K": 51.3, "1000 K": 63.9}, "isochoric_heat_capacity_J_per_K_mol_atoms": {"50 K": 7.2, "100 K": 16.6, "200 K": 22.3, "298 K": 23.7, "600 K": 24.6, "1000 K": 24.8}, "isochoric_specific_heat_at_298_K_J_per_g_K": 0.287, "mean_on_site_force_constant_N_per_m": {"Ni": 99, "Zr": 132, "Sb": 183}, "rms_displacement_along_one_axis_at_298_K_Å": {"Ni": 0.088, "Zr": 0.07, "Sb": 0.072}, "rms_displacement_along_one_axis_at_0_K_Å": {"Ni": 0.045, "Zr": 0.036, "Sb": 0.034}, "rms_displacement_by_axis_at_298_K_Å": {"Ni": {"c": 0.096, "perpendicular to c": 0.083}, "Zr": {"c": 0.066, "perpendicular to c": 0.072}, "Sb": {"c": 0.079, "perpendicular to c": 0.069}}}, "structure": {"cell": {"a": 4.195, "c": 8.294}, "sites": [["Ni", "4f", "1/3", "2/3", 0.596], ["Zr", "2c", "1/3", "2/3", 0.25], ["Sb", "2a", 0, 0, 0]], "relaxed_in": "r²SCAN", "starting_structure": "a calculated one from the Open Quantum Materials Database"}, "ground_state": {"method": "r²SCAN", "program": "dft", "energy_above_hull_meV_per_atom": 30, "magnetic_order": "none"}, "notes_on_the_results": {"notes": ["The zone's boundary is listed only where a wave doubles the cell. The softest mode there has 39% of its kinetic energy on Sb, 38% on Ni and 23% on Zr, and moves the atoms mostly perpendicular to c."]}, "run_times": {"this_property": ["r²SCAN single point (8 atoms, 864 k-points): 12 s on 4 vCPUs (AMD EPYC).", "r²SCAN single point, 32 runs: from 25 s (8 atoms, 864 k-points) to 2.6 min (32 atoms, 216 k-points) on 16 vCPUs (AMD EPYC), summing to 48 min.", "phonopy, phonon spectrum and thermal properties from given force constants (8 atoms): 2 s on 4 vCPUs (AMD EPYC).", "phonopy, phonon density of states from given force constants (8 atoms): 2 s on 4 vCPUs (AMD EPYC).", "phonopy, phonon dispersion from given force constants (8 atoms): 2 s on 4 vCPUs (AMD EPYC).", "Together these used 13 vCPU-hours."]}}